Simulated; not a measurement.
{"formula": "ZnMn2O4", "space_group": "I4_1/amd", "property": "the optical frequencies, with the atoms that move in each", "method": {"name": "lattice dynamics at Γ, starting from the crystal as relaxed in rev-vdW-DF2", "program": "VASP 6.6.1", "run_in": "rev-vdW-DF2", "as_run": ["VASP calculated the vibrations at Γ from displacements in rev-vdW-DF2, for the relaxed crystal, in its magnetic order and averaged over that order's domains."], "in_general": "The harmonic frequencies at the zone centre of the primitive cell are calculated in the ground state's own method and magnetic order, for a metal or an insulator. They leave out the longitudinal shift, anharmonicity and the rest of the zone, so they can't show that a crystal is stable. Against 15 or more crystals' measurements, r²SCAN's and HSE06's highest frequency was typically 2 or 3% off, more if soft. Our DFT code gives the force constants, or VASP the forces on displaced atoms, from which our own scripts take them. The scripts impose the crystal's symmetry and the acoustic sum rule, and find the modes."}, "notes": ["VASP calculated the vibrations at Γ from displacements in rev-vdW-DF2, for the relaxed crystal, in its magnetic order and averaged over that order's domains."], "values": {"lowest_optical_vibration_at_Γ_in_cm⁻¹": 119, "highest_vibration_at_Γ_without_the_longitudinal_shift_in_cm⁻¹": 645}, "structure": {"origin_choice": 2, "cell": {"a": 5.712, "c": 9.285}, "sites": [["Zn", "4a", 0, 0.75, 0.125], ["Mn", "8d", 0, 0, 0.5], ["O", "16h", 0, 0.0247, 0.2548]], "relaxed_in": "rev-vdW-DF2", "starting_structure": "a measured one from the Crystallography Open Database"}, "notes_on_the_results": {"notes": ["Optical vibrations at Γ in cm⁻¹, each with the element that has the largest share of its kinetic energy: 119 (×2, 69% Mn), 147 (×2, 67% Mn), 157 (82% Zn), 158 (52% Zn), 161 (×2, 89% Zn), 186 (97% Mn), 213 (83% Mn), 229 (×2, 46% O), 256 (70% O), 256 (90% Mn), 273 (×2, 92% O), 287 (100% O), 329 (83% O), 342 (×2, 64% O), 344 (57% Mn), 349 (63% Mn), 379 (100% O), 395 (100% O), 415 (68% O), 452 (83% O), 475 (×2, 97% O), 483 (×2, 67% O), 504 (90% O), 558 (×2, 100% O), 582 (79% O), 588 (×2, 72% O), 605 (98% O), 638 (86% O), 645 (100% O). In a polar crystal these are the transverse frequencies.", "Each element's frequency in cm⁻¹, if one of its atoms moved in every primitive cell, all in step, with the other atoms held, as a root mean square over sites and directions: Zn 193, Mn 292 and O 445. The root mean square of all the frequencies at Γ, with the three acoustic ones as zero, is 378 cm⁻¹."]}, "run_times": {"this_calculation": ["VASP, rev-vdW-DF2 forces in one displaced cell for Γ phonons, 11 runs (14 atoms, 144 k-points, spin-polarised): 5.2 to 10 min each on 16 vCPUs, summing to 88 min."]}}